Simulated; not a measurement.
{"formula": "SrPbZn2O2S2", "space_group": "P3m1", "property": "band gap", "method": {"name": "HSE06, without phonons or spin–orbit coupling, but for the values that name the coupling", "program": "dft", "known_error": "In our tests on 56 compounds of Tl, Pb or Bi, HSE06 without spin–orbit coupling missed the measured gap by 0.5 eV on average, and was usually too wide."}, "notes": ["HSE06's band edges were sought on its k-mesh, at points where the ground state's bands lie at or near their edges, and where its own levels pointed to a narrower gap. So a place that symmetry doesn't fix is usually taken from those bands, and is only rough.", "The change that spin–orbit coupling makes to the gap is from HSE06 made self-consistent with it.", "In our tests on 16 gaps under 4 eV, HSE06 with the coupling was 0.2 eV narrower than measured on average, and it can be 1 eV narrower in an ionic crystal.", "Coordinates of k are in the reciprocal axes of the conventional cell."], "values": {"band_gap_eV": 3.32, "gap_type": "indirect", "valence_top_at": "near k = (0.17, 0.17, 0)", "conduction_bottom_at": "A", "least_direct_gap_eV": 3.37, "least_direct_gap_at": "A", "band_gap_with_spin_orbit_eV": 3.16, "gap_type_with_spin_orbit": "indirect, but nearly direct", "least_direct_gap_with_spin_orbit_eV": 3.19}, "structure": {"cell": {"a": 3.868, "c": 11.895}, "sites": [["Sr", "1a", 0, 0, 0], ["Pb", "1b", "1/3", "2/3", 0.4948], ["Zn", "1c", "2/3", "1/3", 0.2257], ["Zn", "1c", "2/3", "1/3", 0.7344], ["O", "1c", "2/3", "1/3", 0.0659], ["O", "1c", "2/3", "1/3", 0.5731], ["S", "1a", 0, 0, 0.2961], ["S", "1b", "1/3", "2/3", 0.8049]], "relaxed_in": "r²SCAN", "starting_structure": "a calculated one from the Open Quantum Materials Database"}, "ground_state": {"method": "r²SCAN", "program": "dft", "energy_above_hull_meV_per_atom": 41, "band_gap_eV": 2.74, "band_gap_with_spin_orbit_eV": 2.58, "magnetic_order": "none"}, "run_times": {"this_property": ["HSE06 single point with band energies, 2 runs (8 atoms, bands at 1 k-point): 13 s (36 k-points) and 51 s (72 k-points) on 16 vCPUs (Intel Xeon).", "HSE06+SOC single point with band energies (8 atoms, 36 k-points, bands at 1 k-point): 56 s on 16 vCPUs (Intel Xeon).", "Together these used 32 vCPU-minutes."]}}